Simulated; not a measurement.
{"formula": "C2H10Co2F4N2O6P2", "space_group": "C2/c", "property": "effective masses", "method": {"name": "r²SCAN+rVV10 without spin–orbit coupling or phonons, as the bare bands' conductivity masses, averaged over each edge's carriers at 300 K", "program": "The DFT code and BoltzTraP2 26.3.1"}, "notes": ["A carrier's mass is the harmonic mean over directions.", "The distance to the next band is the least at one k-point, among the states within 0.1 eV of the edge.", "The moments are held in their order, which a real crystal may have lost at 300 K. Another order, even of nearly the same energy, can halve or double a heavy mass.", "Values are capped at 50 mₑ. A heavier mass is only rough, and the interpolation's noise can make it far too light.", "The remaining notes are on the crystal's structure and ground state.", "Without a U, the gap in r²SCAN+rVV10 of a compound with moments on an open d shell can be several times too narrow.", "r²SCAN+rVV10 can choose the wrong magnetic order, or give one to a crystal that really has none."], "caution": "Some of these results are doubtful; see the notes after them.", "values": {"electron_mass_mₑ": "over 50", "electron_masses_by_direction_mₑ": {"at 19° from [101]": 23, "at 20° from [10−1]": "over 50", "along b": "over 50"}, "electron_mass_within_layers_mₑ": 46, "electron_density_of_states_mass_mₑ": 20, "effective_density_of_conduction_states_at_300_K_per_cm3": 2.3e+21, "distance_to_the_next_conduction_band_of_its_spin_eV": 0.0, "hole_mass_mₑ": 30, "hole_masses_by_direction_mₑ": {"at 19° from [101]": 10, "at 20° from [10−1]": "over 50", "along b": "over 50"}, "hole_mass_within_layers_mₑ": 20, "hole_density_of_states_mass_mₑ": 16, "effective_density_of_valence_states_at_300_K_per_cm3": 1.6e+21, "distance_to_the_next_valence_band_of_its_spin_eV": 0.0}, "structure": {"cell": {"a": 5.573, "b": 16.751, "c": 11.592, "beta": 93.54}, "sites": [["N", "8f", 0.2498, 0.1471, 0.4379], ["H", "8f", -0.0048, 0.238, 0.4442], ["H", "8f", 0.0677, 0.363, 0.5646], ["H", "8f", 0.1678, 0.1229, 0.3634], ["H", "8f", 0.1904, 0.1153, 0.5076], ["H", "8f", 0.2477, 0.2377, 0.6315], ["Co", "8f", 0.215, 0.4695, 0.821], ["C", "8f", 0.1904, 0.2325, 0.4452], ["P", "8f", 0.1984, 0.0764, 0.9029], ["O", "8f", 0.0679, 0.0588, 0.6159], ["O", "8f", 0.1395, 0.4822, 0.1548], ["O", "8f", 0.2268, 0.4054, 0.9722], ["F", "4e", 0, 0.0868, 0.25], ["F", "4e", 0, 0.6166, 0.25], ["F", "8f", 0.2345, 0.1587, 0.8398]], "relaxed_in": "r²SCAN+rVV10", "starting_structure": "a measured one from the Crystallography Open Database"}, "ground_state": {"method": "r²SCAN+rVV10", "program": "dft", "energy_above_hull_meV_per_atom": 40, "magnetic_order": "antiferromagnetic"}, "notes_on_the_results": {"notes": ["Electrons: 23.4 mₑ at 19° from [101], 2700 at 20° from [10−1] and over 3600 along b, with a harmonic mean of 69. Within the layers the mass runs from 23.4 mₑ at 19° from [101] to 2700 at 20° from [10−1], with a harmonic mean of 46.3, or 31.8 with the heavier counted as 50. Their density-of-states mass, with all bands and valleys, is 20.4 mₑ. At the edge's own wavevector, the next band of its spin lies 0.04 eV higher. Among the states within 0.1 eV of the edge, that vertical distance falls to zero.", "Holes: 10.2 mₑ at 19° from [101], 780 at 20° from [10−1] and over 1100 along b, with a harmonic mean of 30.0. Within the layers the mass runs from 10.2 mₑ at 19° from [101] to 780 at 20° from [10−1], with a harmonic mean of 20.2, or 17.0 with the heavier counted as 50. Their density-of-states mass, with all bands and valleys, is 16.2 mₑ. At the edge's own wavevector, the next band of its spin lies 0.06 eV lower. Among the states within 0.1 eV of the edge, that vertical distance falls to zero.", "The gap of these bands, 1.75 eV, is well under HSE06's, 4.90, but HSE06 can overstate the gaps of such compounds, so either may be the nearer.", "The magnetic cell is twice as large as the crystal's primitive cell. That folds the bands, so the next band can be the same one, brought from another wavevector.", "The interpolation failed our checks on a uniform k-mesh of 60 points, so these masses are from one of 144, with any finer points near the band edges.", "A check of the slopes at some points suggests that the interpolation makes the electrons about 8% too heavy."], "on_the_method": {"known_error": "We have no test on magnets or on bands as narrow as its electrons' and holes', whose masses depend strongly on the functional, and whose real carriers often hop as small polarons."}}, "run_times": {"this_property": ["r²SCAN+rVV10 single point with band energies, 17 runs (112 atoms, 48 k-points, spin-polarised): from 1.8 min (bands at 2 k-points) to 8.9 min (bands at 259 k-points) on 16 vCPUs (AMD EPYC), summing to 1.9 h.", "BoltzTraP2, band interpolation and Boltzmann transport, 2 runs (112 atoms, 24 bands): 4 s (97 irreducible k-points) and 18 s (1,335 irreducible k-points) on 4 vCPUs (AMD EPYC).", "Together these used 31 vCPU-hours."]}}